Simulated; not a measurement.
{"formula": "FeNiPt", "space_group": "Cm", "property": "magnetic ground state among collinear orders", "method": {"name": "r²SCAN", "program": "dft", "known_error": "On metals of V to Ni other than oxides and halides in our tests, it told rightly whether a magnet has a net moment or is an antiferromagnet in 82 of 96, made strong magnets' net moments 14% too large on average, and gave moments to 13 of 22 that have no magnetic order. Its competing phases and elements may have used any of our builds. Put on one zero, their energies agreed within 0.13 meV per atom in nine of ten, but about one magnetic run in fifty ended in another state."}, "notes": ["The moments are spins alone, and a site's is that within a sphere whose radius is about 0.4 of its atom's shortest bond.", "A label such as Fe1 counts that element's sites, in the structure's order.", "The values with spin–orbit coupling rest on a further run, with no atom moved and the spins started along c. All the others leave it out.", "Moments that are too large can reverse the polarisation's sign, as they do in iron.", "r²SCAN puts the magnetic metals Cr, Fe and Co too low in energy beside many of their compounds, so one that has been made can seem unstable, most of all where that element is among its competing phases.", "In our tests r²SCAN made most magnetic metals' net moments too large, a few by over half. A weak moment can be several times too large, and even a large one may not be real."], "caution": "Some of these results are doubtful; see the notes after them.", "structure": {"cell": {"a": 8.249, "b": 3.75, "c": 5.249, "beta": 108.45}, "sites": [["Fe", "2a", 0, 0, 0], ["Fe", "2a", 0.3275, 0, 0.1832], ["Ni", "2a", 0.3334, 0, 0.6769], ["Ni", "2a", 0.6597, 0, 0.335], ["Pt", "2a", 0.6724, 0, 0.8501], ["Pt", "2a", 0.9905, 0, 0.4896]], "relaxed_in": "r²SCAN", "starting_structure": "a calculated one from the Alexandria database"}, "values": {"magnetic_order": "ferromagnetic", "kind_of_order_is_decided_in_this_method": true, "net_moment_μB_per_formula_unit": 4.29, "magnetisation_T": 1.3, "site_moments_μB": {"Fe1": 3.24, "Fe2": 3.2, "Ni1": 0.85, "Ni2": 0.86, "Pt1": 0.41, "Pt2": 0.38}, "spin_polarisation_at_fermi_level_percent": -59, "with_spin_orbit": {"sizes_of_spin_moments_μB": {"Fe": 3.22, "Ni": 0.84, "Pt": 0.39}, "net_spin_moment_μB_per_formula_unit": 4.27}, "without_it_on_the_same_k_points": {"sizes_of_spin_moments_μB": {"Fe": 3.22, "Ni": 0.85, "Pt": 0.4}, "net_spin_moment_μB_per_formula_unit": 4.29}, "list_of_orders": [{"order": "parallel spins", "energy_meV_per_magnetic_atom": 0}, {"order": "spins opposed in none of the Fe1–Fe2 pairs at 2.56 Å, none at 2.71 Å and all at 4.48 Å", "energy_meV_per_magnetic_atom": 55}, {"order": "spins opposed in none of the Fe1–Fe2 pairs at 2.56 Å, all at 2.71 Å and none at 4.48 Å", "energy_meV_per_magnetic_atom": 94}, {"order": "spins opposed in all of the Fe1–Fe2 pairs at 2.56 Å, all at 2.71 Å and none at 4.48 Å", "energy_meV_per_magnetic_atom": 94}]}, "ground_state": {"method": "r²SCAN", "program": "dft", "energy_above_hull_meV_per_atom": 65}, "notes_on_the_results": {"notes": ["By their coarse meshes of k-points, the list's energies can be several meV off.", "The polarisation is averaged over about 0.1 eV, and is negative since it favours the minority spin.", "This is the lowest state found from 15 collinear starts. The list's distances and energies, per Fe or Ni atom, are from rougher runs with fewer k-points, on the structure relaxed from parallel spins. With the two compared states relaxed and with the full k-points, the best other state lies 53 meV per Fe or Ni atom higher. The list leaves out further states, from +100 up."]}}